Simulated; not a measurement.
{"formula": "Fe6CoRh5", "space_group": "Immm", "property": "magnetic ground state among collinear orders", "method": {"name": "r²SCAN", "program": "dft", "known_error": "On metals of V to Ni other than oxides and halides in our tests, it told rightly whether a magnet has a net moment or is an antiferromagnet in 82 of 96, made strong magnets' net moments 14% too large on average, and gave moments to 13 of 22 that have no magnetic order. Its competing phases and elements may have used any of our builds. Put on one zero, their energies agreed within 0.13 meV per atom in nine of ten, but about one magnetic run in fifty ended in another state."}, "notes": ["The moments are spins alone, and a site's is that within a sphere whose radius is about 0.4 of its atom's shortest bond.", "A label such as Fe1 counts that element's sites, in the structure's order.", "Moments that are too large can reverse the polarisation's sign, as they do in iron.", "r²SCAN puts the magnetic metals Cr, Fe and Co too low in energy beside many of their compounds, so one that has been made can seem unstable, most of all where that element is among its competing phases.", "In our tests r²SCAN made most magnetic metals' net moments too large, a few by over half. A weak moment can be several times too large, and even a large one may not be real."], "caution": "Some of these results are doubtful; see the notes after them.", "values": {"magnetic_order": "ferromagnetic", "kind_of_order_is_decided_in_this_method": true, "net_moment_μB_per_formula_unit": 26.78, "magnetisation_T": 1.99, "site_moments_μB": {"Fe1": 3.36, "Fe2": 3.38, "Co": 2.03, "Rh1": 1.06, "Rh2": 1.07, "Rh3": 1.07}, "spin_polarisation_at_fermi_level_percent": -77, "list_of_orders": [{"order": "parallel spins", "energy_meV_per_magnetic_atom": 0}, {"order": "spins opposed in none of the Co–Fe2 pairs at 2.52 Å, 2/3 of the Fe2–Fe2 pairs at 3.03 Å and none of the Fe1–Fe1 pairs at 3.07 Å", "energy_meV_per_magnetic_atom": 110}, {"order": "spins opposed in none of the Co–Fe2 pairs at 2.52 Å, 2/3 of the Fe2–Fe2 pairs at 3.03 Å and all of the Fe1–Fe1 pairs at 3.07 Å", "energy_meV_per_magnetic_atom": 119}, {"order": "Co opposed to Fe (spins opposed in all of the Co–Fe2 pairs at 2.52 Å, none of the Fe2–Fe2 pairs at 3.03 Å and none of the Fe1–Fe1 pairs at 3.07 Å) (1.4 μB on Co)", "energy_meV_per_magnetic_atom": 213}]}, "structure": {"cell": {"a": 4.2, "b": 5.944, "c": 12.595}, "sites": [["Fe", "4g", 0, 0.2416, 0], ["Fe", "8l", 0, 0.2545, 0.3366], ["Co", "2b", 0, 0.5, 0.5], ["Rh", "2c", 0.5, 0.5, 0], ["Rh", "4i", 0, 0, 0.1678], ["Rh", "4j", 0.5, 0, 0.3338]], "relaxed_in": "r²SCAN", "starting_structure": "a calculated one from the Alexandria database"}, "ground_state": {"method": "r²SCAN", "program": "dft", "energy_above_hull_meV_per_atom": 11}, "notes_on_the_results": {"notes": ["By their coarse meshes of k-points, the list's energies can be several meV off.", "The polarisation is averaged over about 0.1 eV, and is negative since it favours the minority spin.", "This is the lowest state found from 21 collinear starts. The list's distances and energies, per Fe or Co atom, are from rougher runs with fewer k-points, on the structure relaxed from parallel spins. With the two compared states relaxed and with the full k-points, the best other state lies 93 meV per Fe or Co atom higher. The list leaves out further states, from +161 up.", "The ground state leaves out spin–orbit coupling, which is strong on Rh, and can change or remove the moments, and with them the order and any gap."]}}